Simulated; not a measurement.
{"formula": "NbIrGe", "space_group": "Pnma", "property": "surface energy and work function", "of": {"face": "(2 1 0)", "termination": "Ge, with Nb at 0.18 Å beneath it as cut"}, "method": {"name": "r²SCAN on a slab", "program": "dft", "known_error": "In our r²SCAN tests, work functions were 0.2 eV too low on average and up to 0.7 (37 faces of 16 crystals), and five elements' mean surface energies within 21% of measurement; compounds' are untested."}, "notes": ["The surface stress is rough: in our test on one face of a metal, it went from 0.8 to 1.9 N/m with the mesh and the thickness.", "The slab is bare and stoichiometric. A learned potential (PET-OMat) chose its cut and starting positions, from which r²SCAN relaxed it. A reconstruction may have been missed, and no other thickness was tried.", "The values leave out spin–orbit coupling.", "The remaining notes are on the crystal's structure and ground state.", "A real form can lie above another if it is made at high pressure or temperature. DFT can also misrank two forms, as r²SCAN puts rutile above anatase, and hcp Co above bcc."], "structure": {"cell": {"a": 6.491, "b": 3.887, "c": 7.41}, "sites": [["Nb", "4c", 0.0255, 0.25, 0.1776], ["Ir", "4c", 0.1434, 0.25, 0.5623], ["Ge", "4c", 0.2608, 0.25, 0.8767]], "relaxed_in": "r²SCAN", "starting_structure": "a measured one from the Crystallography Open Database", "slab": {"atoms": 60, "thickness_A": 12.5, "surface_cell": {"a": 7.41, "b": 10.13, "gamma": 90.0}}}, "values": {"surface_energy_J_per_m2": 1.94, "work_function_eV": 4.64, "tensile_surface_stress_averaged_over_directions_N_per_m": 2.4, "outer_atoms_move_out_from_slab_middle_A": {"Ge": 0.04}}, "ground_state": {"method": "r²SCAN", "program": "dft", "energy_above_hull_meV_per_atom": 138, "magnetic_order": "none"}, "notes_on_the_results": {"notes": ["The cut breaks 16.0 Nb–Ir (2.95 to 3.05 Å), 10.7 Ir–Ge (2.46 to 2.52 Å), 10.7 Nb–Ge (2.72 to 2.81 Å), 8.0 Nb–Nb (3.29 to 3.42 Å) and 2.7 Ir–Ir (2.85 Å) bonds per nm², for the two new faces together.", "The remaining notes are on the crystal's structure and ground state.", "The crystal lies 138 meV per atom above another structure of this formula, one from Alexandria in space group F-43m."]}, "run_times": {"this_property": ["The learned potential PET-OMat, first guess at the structure, which DFT may not use (12 atoms): 11 s on 4 vCPUs (Intel Xeon).", "The learned potential PET-OMat, screening and relaxations of candidate slabs, 3 runs (at most 112 atoms): from 70 s (1 face) to 5.3 min (13 faces) on 16 vCPUs (AMD EPYC), summing to 7.7 min.", "r²SCAN relaxation in a fixed cell, 3 runs (cell with vacuum): from 54 s (24 atoms, 60 k-points, 7 steps) to 2.2 min (60 atoms, 20 k-points, 7 steps) on 16 vCPUs (AMD EPYC), summing to 5.4 min.", "r²SCAN single point, 6 runs: from 20 s (12 atoms, 1,134 k-points) to 1.8 min (60 atoms, 48 k-points, cell with vacuum) on 16 vCPUs (AMD EPYC), summing to 5.0 min.", "Together these used 4.8 vCPU-hours.", "These runs were for 3 cuts of its faces together."]}}